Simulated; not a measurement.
{"formula": "C3H2O4", "space_group": "P4_12_12", "property": "relaxed structure and formation energy", "method": {"name": "r²SCAN+rVV10", "program": "dft", "known_error": "On molecular and organic crystals with hydrogen in our tests, none with a Hubbard U, it put 14 formation energies 0.1 eV per atom below their measured enthalpies, and made volumes 5% too small, on average. Its competing phases and elements may have used any of our builds. Put on one zero, their energies agreed within 0.13 meV per atom in nine of ten, but about one magnetic run in fifty ended in another state."}, "notes": ["DFT took every step of the relaxation. No distortion of lower symmetry was looked for, except any that an order of spins or orbitals brings, so the crystal may be unstable against one.", "The hull is built from a list of measured and predicted phases of these elements, in the same method. Most of those were relaxed by a learned potential and then loosely by DFT, which in a few left the potential's cell as it was.", "The formation energy leaves out zero-point energy, which matters with so much hydrogen.", "The cohesive energy is relative to free atoms, and not to free molecules.", "An organic compound can lie far above the hull and still keep, since its bonds change only over high barriers.", "The groups are judged by their atoms' distances, and leave out bonds to metals.", "A label such as C1 counts that element's sites, in the structure's order.", "The formation energy is relative to graphite, H₂ molecules and O₂ molecules.", "Our list of phases has no other structure of this formula, so none was compared.", "The relaxed crystal is itself among the listed phases, one from the Materials Project.", "In a crystal of molecules, the gap in r²SCAN+rVV10 was typically 35 to 45% narrower than by G₀W₀ in our tests."], "caution": "Some of these results are doubtful; see the notes after them.", "values": {"formation_energy_eV_per_atom": -0.789, "energy_above_hull_meV_per_atom": 259, "cohesive_energy_eV_per_atom": 5.14, "band_gap_eV": 4.09, "gap_is_direct": true, "least_direct_gap_eV": 4.09, "density_g_per_cm3": 1.79, "volume_Å3_per_atom": 10.54, "magnetic_order": "none", "covalent_groups_of_non_metals_per_formula_unit": {"C3H2O4": 1}, "dimensions_of_bonding": 0, "is_polar": false, "nearest_neighbours_Å": {"C–H": 1.09, "C–O": 1.2}, "neighbours": {"C1": "2 H at 1.09 Å (113° apart) and 2 O at 1.43 Å (O–C–O 107°)", "C2": "2 O at 1.20 and 1.33 Å (125° apart) and 1 C at 1.52 Å", "H": "1 C at 1.09 Å", "O1": "2 C at 1.33 and 1.43 Å (110° apart)", "O2": "1 C at 1.20 Å"}, "lowest_mixture_of_other_formulas": [{"formula": "CO2", "space_group": "Pa-3", "share_of_atoms": 0.5, "formation_energy_eV_per_atom": -1.384, "structure_is_from": "the Materials Project"}, {"formula": "H2O", "space_group": "R-3", "share_of_atoms": 0.333, "formation_energy_eV_per_atom": -1.067, "structure_is_from": "the Materials Project"}, {"formula": "C", "share_of_atoms": 0.167}], "energy_above_that_mixture_meV_per_atom": 259}, "structure": {"cell": {"a": 6.02, "c": 10.468}, "sites": [["C", "4a", 0.1177, 0.1177, 0], ["C", "8b", 0.0816, 0.1817, 0.5602], ["H", "8b", 0.0987, 0.278, 0.0467], ["O", "8b", 0.0554, 0.9082, 0.4083], ["O", "8b", 0.1409, 0.3433, 0.6177]], "relaxed_in": "r²SCAN+rVV10", "before_relaxation": {"source": "a calculated one from the Open Quantum Materials Database", "space_group": "P4_1", "cell": {"a": 5.955, "c": 10.037}, "sites": [["C", "4a", 0.0808, 0.3132, 0], ["C", "4a", 0.1182, 0.3794, 0.5598], ["C", "4a", 0.1857, 0.419, 0.1225], ["H", "4a", 0.0955, 0.2183, 0.5092], ["H", "4a", 0.2814, 0.3956, 0.6087], ["O", "4a", 0.0569, 0.5951, 0.1562], ["O", "4a", 0.0949, 0.5579, 0.4654], ["O", "4a", 0.137, 0.1439, 0.9424], ["O", "4a", 0.3541, 0.3625, 0.181]]}}, "notes_on_the_results": {"notes": ["The crystal's relaxation began in space group P4_1 with 36 atoms in the primitive cell, and ended within 0.03 Å of the higher symmetry of space group P4_12_12.", "The strongest bonds, judged by their lengths, form separate C₃H₂O₄ groups, and the shortest contact between those is H–O at 2.42 Å. Between atoms other than H it is C–O at 2.69 Å.", "Started from a learned potential's guess instead, DFT ends with 36 of the 36 atoms over 0.15 Å from the places that are given, by up to 0.83 Å for O, in a cell that is strained by up to 9%. That is 58 meV lower for all 36 atoms together.", "No moments survive from a start with parallel spins.", "The band gap is direct, at a point near k = (0, 0, 0.11). The valence bands are as high at X, to within 0.01 eV. Here k is in the reciprocal axes of the conventional cell."]}, "run_times": {"relaxation_and_ground_state": ["The learned potential PET-MAD, first guess at the structure, which DFT may not use (36 atoms): 32 s on 4 vCPUs (AMD EPYC).", "r²SCAN+rVV10 single point, 2 runs (36 atoms, 36 k-points, spin-polarised): 35 to 47 s each on 4 vCPUs (Intel Xeon Platinum 8488C).", "r²SCAN+rVV10 relaxation, 2 runs (36 atoms, 36 k-points): 16 s (11 steps) and 63 s (14 steps) on 16 vCPUs.", "r²SCAN+rVV10 relaxation, 4 runs (36 atoms): from 9 s (16 k-points, 3 steps) to 59 s (16 k-points, 7 steps) on 4 vCPUs, summing to 2.3 min.", "r²SCAN+rVV10 single point with band energies (36 atoms, 36 k-points, bands at 42 k-points): 3 s on one H100 GPU.", "r²SCAN+rVV10 single point with band energies (36 atoms, 36 k-points, bands at 21 k-points): 8 s on 16 vCPUs (AMD EPYC).", "Together these used 40 vCPU-minutes and 3 s of an H100."]}}